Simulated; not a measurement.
{"formula": "Nd2HfS5", "space_group": "Pnma", "property": "orbital make-up of the electronic states", "method": {"name": "r²SCAN, with Löwdin's projections of the states", "program": "our DFT code", "known_error": "In our tests on 61 crystals, our DFT code and VASP agreed within 0.05 eV on a centre and 1 point on a share nine times in ten, but another choice of orbitals often changes a share by 10 to 60% of itself, and typically moves a centre by 0.1 eV, or by 0.3 for an early metal's d and 0.7 for a metal's p."}, "notes": ["Our DFT code projects the states on free atoms' orbitals, made orthogonal by Löwdin's method, and our own script averages over energy, so counts and shares are approximate.", "A shell's centre is the mean energy of the middle 80% of its filled states, over all its element's atoms, and its marks are the means around their 10% and 90% points. Its count includes its share of the bonds, so a formally empty shell has one too.", "Energies are from the valence-band top, and states are counted down to −17 eV. A shell may have gaps between its marks, so its centre is a mean and needn't be a level. Weight in a distant band can pull a mark far out, and the centre too.", "The shares of the highest filled and the lowest empty state are means over any states that are degenerate with them. Those within 0.3 eV can differ, since a flatter band nearby can outweigh that state.", "The rest of the states lies in shells that aren't named, such as most elements' outer s, or in no orbital, as between the atoms. Most metals' empty p shells aren't projected on, so their neighbours' counts and shares take in part of that weight.", "The d shell of Nd is wide enough to take in part of the neighbours' states, so its weight in the filled states can be too high.", "These states are calculated without spin–orbit coupling, which would split Hf 5d.", "The remaining notes are on the crystal's structure and ground state.", "Nd is calculated as trivalent, with its 4f electrons held in the core, so their moment and levels are left out. Its PAW file is pslibrary's, regenerated with an added f projector that was set by agreement with VASP.", "The gap in r²SCAN is typically 20 to 30% too narrow, by our tests.", "The ground state's values with spin–orbit coupling are our DFT code's without it, plus the changes that VASP finds in r²SCAN, since our DFT code can't add it with our PAW files that hold 4f electrons in the core."], "values": {"filled_shells": {"Nd 5d": {"electrons_per_atom": 1.8, "centre_eV": null, "lower_mark_eV": null, "upper_mark_eV": -1.3}, "Hf 5d": {"electrons_per_atom": 2.5, "centre_eV": null, "lower_mark_eV": null, "upper_mark_eV": -1.2}, "S 3p": {"electrons_per_atom": 4.7, "centre_eV": -2.52, "lower_mark_eV": -4.3, "upper_mark_eV": -0.9}}, "shares_within_0.3_eV_of_the_valence_band_top_percent": {"S 3p": 92, "Nd 5d": 3, "Hf 5d": 3, "the rest": 3}, "shares_within_0.3_eV_of_the_conduction_band_bottom_percent": {"Nd 5d": 71, "S 3p": 10, "Hf 5d": 9, "the rest": 11}, "shares_of_the_highest_filled_state_percent": {"S 3p": 95, "Nd 5d": 1, "Hf 5d": 1, "the rest": 2}, "shares_of_the_lowest_empty_state_percent": {"Nd 5d": 75, "S 3p": 9, "Hf 5d": 5, "the rest": 11}}, "structure": {"cell": {"a": 11.616, "b": 7.995, "c": 7.384}, "sites": [["Nd", "8d", 0.1756, 0.001, 0.0371], ["Hf", "4c", 0.4929, 0.25, 0.0725], ["S", "4c", 0.2053, 0.25, 0.3244], ["S", "4c", 0.3161, 0.25, 0.8457], ["S", "4c", 0.4951, 0.25, 0.4417], ["S", "8d", 0.0839, 0.0345, 0.6658]], "relaxed_in": "r²SCAN", "starting_structure": "a calculated one from the Materials Project"}, "ground_state": {"method": "r²SCAN", "program": "our DFT code", "energy_above_hull_meV_per_atom": 0, "magnetic_order_without_4f_moments": "none"}, "notes_on_the_results": {"notes": ["Part of Nd 5d lies far down, among the s bands, which pull its lower mark down to −11.7 eV, and can pull its centre too, which comes out at −3.72 eV, so neither is given as a value.", "Part of Hf 5d lies far down, among the s bands, which pull its lower mark down to −11.3 eV, and can pull its centre too, which comes out at −3.73 eV, so neither is given as a value."]}, "run_times": {"this_property": ["Our DFT code, r²SCAN single point with density of states (32 atoms, 48 k-points, 280-point k-mesh for the density of states): 93 s on 16 vCPUs (AMD EPYC)."]}}